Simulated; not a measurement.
{"property": "core-level binding energies and their shifts (XPS)", "surface": "dried amorphous SiO₂, with strained, exposed Si and 1.4 free OH per nm²", "species": "aniline (aniline), adsorbed whole. Its N is bonded to 1 Si of the surface.", "structure_from": "r²SCAN+rVV10 in our DFT code relaxed it, after a search with a learned potential. It's the lowest structure found in which the adsorbate stays whole, and its reactions, which may lead lower, weren't searched for.", "series": ["Core levels after adsorption of ammonia and the primary amines, RNH2, on dried amorphous SiO₂, with strained, exposed Si and 1.4 free OH per nm², changing the group R", "Core levels after adsorption of substituted benzenes on dried amorphous SiO₂, with strained, exposed Si and 1.4 free OH per nm², changing the substituent", "Core levels after adsorption of aniline on amorphous SiO₂, changing how the surface is ended"], "slab": "The slab was cut from a glass that the learned potential PET-MAD-S 1.6 quenched from the melt, and that r²SCAN+rVV10 relaxed to zero stress. Its lower part is held, and the cut bonds there are capped with H or OH. That potential chose which silanols to condense, and annealed the top, and r²SCAN+rVV10 then chose among several forms. Here its cell has 58 O, 29 Si, 15 H, N and 6 C in all, on 1.45 nm², which makes 0.69 of the added species per nm². This is one patch of 1.5 nm² of one glass, whose sites differ from each other and from other patches'. It has strained small rings, and hollows about 5 Å deep. Its two silanols are a vicinal pair, with no hydrogen bond. One top Si is strongly flattened, and may be unusually reactive. The clean face is metastable, as a rearranged form of a slab of 95 atoms lies about 2.4 eV lower in r²SCAN+rVV10.", "definition": "A binding energy is the energy that takes one electron out of that atom's core shell, with the other electrons relaxed and the nuclei held, as in the main line of an X-ray photoelectron spectrum (XPS). It counts from the clean face's vacuum level, with the substrate's own lines held where they are on the clean face, as spectra are aligned in practice. A measured spectrum counts from the sample's Fermi level, and so lies several eV lower, so it's the distances between the lines here, the substrate's included, that compare with one. A shift is this line less the other, so that a positive one is a higher binding energy. Its initial-state part is the change in the depth of the shell's Kohn–Sham level without a hole, and its final-state part is the rest, which is negative where the hole is better screened. Satellites, multiplets and vibrations are left out.", "method": "Plane-wave PAW DFT in VASP 6.6.1, in r²SCAN, HSE06 and PBEsol, all on that one structure, with a cutoff of 450 eV, real-space projectors, Gaussian smearing of 0.05 eV, the Γ point, and the Coulomb kernel cut off across the vacuum. The PAW files are O, Si_GW, H, N_GW and C. Each energy is the difference of two self-consistent total energies, with and without the hole (ΔSCF). The hole is spherical and has no spin, and the rest of the core is frozen. The runs have no spin. The electron leaves the slab. Our own classical correction turns the thin slab, with a hole in every cell, into a thick solid with one hole. It treats the hole as a charge in a layered dielectric (after Komsa and Pasquarello, Phys. Rev. Lett. 110, 095505, 2013), whose permittivity is the slab's own answer to a field in r²SCAN. With a hole the bands' fillings are held, with few or no empty bands, so VASP's warnings of too few bands and of their order are expected. The energy is minimised until a step gains under 3 meV, or for at most 16 steps (twice, if those still gain over 30), in PBEsol from the ground state's orbitals, and then in each other functional from the last one's. That aims at the state which grows out of the ground state, though where the hole pulls an empty level down, electrons can drift into it. Charges are Bader's, from critic2, and count the hole's own. They're only a rough guide to a shift, since a hole makes its atom's basin swell, and the border between two atoms of one element moves easily. So a species' gain of Bader electrons overstates what the hole draws from the slab, most of all where its atom is bonded to the surface. A bond here is a distance within about 0.4 Å of the sum of two covalent radii.", "scale": "The calculation gives only differences, so each functional is made to match one measured line of each element, which no shift depends on: N 1s at 405.52 eV in NH3 gas (as given by Jana and Herbert, 2023); C 1s at 290.84 eV in CH4 gas (as given by Wang and Chong, 2025); Si 2p3/2 at 107.1 eV in SiH4 gas (our estimate from the 107.3 eV that Ozaki et al., 2016 give for Si 2p, which we take for the doublet's centre); O 1s at 539.9 eV in H2O gas (as given by Ozaki et al., 2016).", "known_errors": "Our lab check was on OH, water and small molecules on oxides, half of them on TiO₂. r²SCAN missed 14 measured shifts between two lines of one element in one sample by 0.30 eV on average, or 11% of their mean size (HSE06 by 0.31 eV and PBEsol by 0.29 eV), and by 1.1 at most, and had the right sign in 14 of the 14 of 0.2 eV or more. It missed 4 distances between lines of unlike elements by 0.34 eV on average, or 0.16% (HSE06 by 0.26 eV and PBEsol by 0.53 eV), and by 0.5 at most. That met our own marks. It had no case like this one, with such a species on this sort of substrate, so these values' errors may be larger. On the molecules by which we chose the PAW files, r²SCAN's shifts differed on average from those of all-electron PySCF, whose whole core relaxes, by 0.04 eV for N (1%; 8 molecules; 0.02 eV in the final-state part alone), 0.05 eV for C (1%; 10 molecules; 0.03 eV in the final-state part alone), 0.18 eV for Si (7%; 6 molecules; 0.11 eV in the final-state part alone) and 0.03 eV for O (2%; 8 molecules; 0.05 eV in the final-state part alone). In tests on a few insulators and semiconductors, a line moved by 0.03 eV on average and 0.16 at most with the holes twice as far apart, at the same coverage (21 holes, in PBEsol); by 0.03 eV on average and 0.10 at most with a thicker slab (9 holes, in PBEsol); by 0.01 eV on average and 0.08 at most with a finer k-mesh (15 holes, in PBEsol); by 0.03 eV on average and 0.13 at most with a cutoff of 600 eV and exact projectors (9 holes, in r²SCAN). Between our thin slabs of one compound, the distance of the substrate's own lines from each other varies by up to about 0.4 eV (0.7 in SrTiO₃). No shift of a surface species from a free molecule was checked against measurements, and such a one also has the error of the face's vacuum level. The lines are for this coverage, and include the field of the species in the other cells. In three PBEsol tests outside metals, a quarter of the coverage moved a line by 0.14 to 0.37 eV, or 14 to 27% of the species' change to the vacuum level. A line also depends on its structure: bonds 0.02 Å shorter moved one molecule's Hf 4f by 0.22 eV.", "substrate": {"about": "Its own lines are of a hole on one atom near the clean slab's middle, which is only 5 Å under its outermost atoms, moved by their initial-state shifts to the mean of that element's atoms there.", "binding_energy_eV": {"Si 2p3/2": {"r²SCAN": 108.81, "HSE06": 108.85, "PBEsol": 108.57}, "O 1s": {"r²SCAN": 538.17, "HSE06": 538.16, "PBEsol": 538.18}}, "standard_deviation_of_those_atoms'_levels_in_r²SCAN_eV": {"Si": 0.18, "O": 0.16}, "electronic_permittivity_in_the_slab's_middle_in_r²SCAN": 2.3, "change_of_the_vacuum_level_from_the_clean_face's_in_r²SCAN_eV": -0.96}, "lines": [{"line": "N 1s", "atom": "N1", "which_is": "N in aniline, bonded to 2 H and C, and to Si of the surface", "atoms_like_it_with_itself": 1, "bond_lengths_ang": {"H": [1.02, 1.02], "C": [1.47], "surface Si": [1.92]}, "height_over_the_clean_face's_outermost_heavy_atom_ang": 0.2, "binding_energy_eV": {"r²SCAN": 407.62, "HSE06": 407.69, "PBEsol": 407.57}, "shifts": [{"from": "free aniline's N bonded to 2 H and C", "eV": {"r²SCAN": 2.34, "HSE06": 2.42, "PBEsol": 2.26}, "initial-state_part_in_r²SCAN_eV": 3.15, "final-state_part_in_r²SCAN_eV": -0.81}], "in_r²SCAN": {"bader_charge_without_and_with_the_hole_e": [-1.37, -1.33], "species'_gain_of_bader_electrons_with_the_hole": 0.15, "correction_for_the_hole's_images_already_included_eV": 2.3}}, {"line": "C 1s", "atom": "C2", "which_is": "C in aniline, bonded to 2 C and N", "atoms_like_it_with_itself": 1, "bond_lengths_ang": {"C": [1.39, 1.39], "N": [1.47]}, "height_over_the_clean_face's_outermost_heavy_atom_ang": 0.3, "binding_energy_eV": {"r²SCAN": 292.13, "HSE06": 292.19, "PBEsol": 292.14}, "shifts": [{"from": "free aniline's C bonded to N and 2 C", "eV": {"r²SCAN": 0.79, "HSE06": 0.78, "PBEsol": 0.74}, "initial-state_part_in_r²SCAN_eV": 1.62, "final-state_part_in_r²SCAN_eV": -0.83}], "in_r²SCAN": {"bader_charge_without_and_with_the_hole_e": [0.19, -0.89], "species'_gain_of_bader_electrons_with_the_hole": 0.1, "correction_for_the_hole's_images_already_included_eV": 2.33}}, {"line": "C 1s", "atom": "C3", "which_is": "C in aniline, bonded to H and 2 C", "atoms_like_it_with_itself": 5, "bond_lengths_ang": {"H": [1.08], "C": [1.39, 1.39]}, "height_over_the_clean_face's_outermost_heavy_atom_ang": 0.0, "binding_energy_eV": {"r²SCAN": 290.68, "HSE06": 290.72, "PBEsol": 290.7}, "shifts": [{"from": "free aniline's C bonded to H and 2 C (the one at 289.86 eV in r²SCAN, 1.39 and 1.40 Å from its heavy neighbours)", "eV": {"r²SCAN": 0.82, "HSE06": 0.81, "PBEsol": 0.74}, "initial-state_part_in_r²SCAN_eV": 1.48, "final-state_part_in_r²SCAN_eV": -0.66}], "in_r²SCAN": {"bader_charge_without_and_with_the_hole_e": [0.13, -1.21], "species'_gain_of_bader_electrons_with_the_hole": 0.09, "range_of_the_like_atoms'_initial-state_shifts_from_this_one_eV": [-0.12, 0.24], "correction_for_the_hole's_images_already_included_eV": 2.31}}, {"line": "Si 2p3/2", "atom": "Si4", "which_is": "surface Si bonded to 4 O, and to N of the species", "atoms_like_it_with_itself": 1, "bond_lengths_ang": {"O": [1.68, 1.74, 1.74, 1.74], "species N": [1.92]}, "height_over_the_clean_face's_outermost_heavy_atom_ang": -1.5, "binding_energy_eV": {"r²SCAN": 109.24, "HSE06": 109.32, "PBEsol": 108.98}, "shifts": [{"from": "the substrate's own line", "eV": {"r²SCAN": 0.43, "HSE06": 0.47, "PBEsol": 0.41}, "initial-state_part_in_r²SCAN_eV": 0.74, "final-state_part_in_r²SCAN_eV": -0.31}], "in_r²SCAN": {"bader_charge_without_and_with_the_hole_e": [3.21, 3.27], "correction_for_the_hole's_images_already_included_eV": 2.17}}], "agreement_of_the_functionals": {"shifts_whose_sign_they_agree_on": 4, "shifts_whose_sign_they_disagree_on": 0, "their_mean_span": "0.09 eV, or 8% of the shifts' mean size"}, "clean_face's_top_atoms'_binding_energies_in_r²SCAN_eV": ["Si bonded to 4 O, 1.1 Å deep: 109.34"], "structure": {"about": "In Å, with z along the outward normal. The atoms with lines are numbered, and the rest of the species and the slab's nearest atoms follow.", "cell_ang": [[12.048, 0.0, 0.0], [-0.184, 12.041, 0.0], [0.0, 0.0, 21.0]], "atoms": ["N1 0.00 0.00 0.00", "C2 1.42 0.35 0.05", "C3 1.81 1.64 -0.28", "Si4 -0.81 0.13 -1.73", "C 3.16 1.95 -0.29", "C 4.11 0.99 0.05", "C 3.70 -0.29 0.40", "C 2.35 -0.62 0.39", "H -0.12 -0.96 0.31", "H -0.53 0.61 0.62", "H 1.07 2.39 -0.54", "H 3.47 2.95 -0.58", "H 5.17 1.23 0.02", "H 4.43 -1.04 0.67", "H 2.03 -1.63 0.63", "O 0.15 1.11 -2.71", "O 0.14 -1.25 -2.18", "O -1.54 1.61 -1.16", "O -2.33 -0.70 -1.58", "H 2.76 -6.84 0.27", "O 1.97 -7.12 -0.21", "O 4.47 -2.86 -1.25", "O -2.17 0.63 -4.14", "O -5.19 -1.24 -1.21", "Si -2.87 2.41 -1.52", "O -4.06 1.25 -1.23", "Si 0.24 1.86 -4.11", "O -8.48 4.25 -3.42", "Si -6.43 -1.96 -2.08", "Si -3.93 -0.31 -1.80", "Si 1.31 -1.70 -3.22", "O 2.04 -4.56 -0.77", "O -1.98 -2.00 -4.04", "Si 3.20 -3.82 -1.74", "O -7.20 -0.76 -2.86", "Si -2.94 -0.77 -4.43", "O 2.28 -2.90 -2.68", "O -8.12 1.57 -3.86"]}, "run_times": ["the ground state of a slab in VASP, in PBEsol and then r²SCAN and then HSE06, with its answer to a field (109 atoms): 828 s on 16 vCPUs (AMD EPYC).", "a core hole of a slab in VASP, in PBEsol and then r²SCAN and then HSE06, 4 runs (109 atoms): 357 to 605 s each on 16 vCPUs (AMD EPYC)."]}